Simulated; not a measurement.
{"formula": "RbPbBr3", "space_group": "Cmcm", "property": "Bader charges", "method": {"name": "r²SCAN+rVV10, with Bader's analysis of the density", "program": "our DFT code", "known_error": "In our tests on over 100 crystals, our DFT code's and VASP's mean charges of an element differed by 0.01 e in the median, and by about 0.3 e at most, in perchlorates, where our DFT code's match a calculation with all the electrons."}, "notes": ["A Bader charge is not an oxidation state: in a salt it's usually smaller, and in an alloy it also counts how the atoms share the space.", "Our own script averages the atoms' charges, and gives any maximum of the density on a bond between two like atoms of a non-metal or metalloid to those atoms.", "The values leave out spin–orbit coupling.", "The remaining notes are on the crystal's structure and ground state.", "Without spin–orbit coupling, the gap in r²SCAN+rVV10 of a halide of Tl or Pb is typically about 10% too narrow.", "With spin–orbit coupling a gap in r²SCAN+rVV10 is usually too narrow, so it needn't be nearer the real one than the gap without."], "values": {"mean_charges_e": {"Rb": 0.85, "Pb": 1.2, "Br": -0.68}, "mean_basin_volumes_Å3": {"Rb": 28.4, "Pb": 25.2, "Br": 41.1}}, "structure": {"cell": {"a": 4.418, "b": 14.231, "c": 11.259}, "sites": [["Rb", "4c", 0, 0.25, 0.25], ["Pb", "4a", 0, 0, 0], ["Br", "4c", 0, 0.9318, 0.25], ["Br", "8f", 0, 0.3583, 0.5514]], "relaxed_in": "r²SCAN+rVV10", "starting_structure": "a calculated one from the Materials Project"}, "ground_state": {"method": "r²SCAN+rVV10", "program": "our DFT code", "energy_above_hull_meV_per_atom": 8, "magnetic_order": "none"}, "run_times": {"this_property": ["Our DFT code, r²SCAN+rVV10 single point with Bader charges (10 atoms, 120 k-points): 33 s on 4 vCPUs (Intel Xeon)."]}}